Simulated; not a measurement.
{"material": "amorphous SiO₂/largely crystalline HfO₂ with an oxide layer of Tb, at 10.9×10¹⁴ cations/cm²", "family": "thinner and thicker dipole layers between amorphous silica and largely crystalline hafnia", "design": {"dopant": "Tb", "codopant": null, "share": 50, "cations": 12}, "added_cations_1e14_per_cm2": {"Tb": 10.88}, "method": "Learned potentials made this structure. NEP89 quenched the two films, and PET-MAD relaxed them, and then, with every mass set to 25 u, melted the middle of the stack at 5000 K, held it at 3200 K for 4.5 ps, cooled it to 1400 K in 9 ps and then to 100 K, and relaxed it. r²SCAN in our DFT code at 500 eV (PAW, Γ point, dipole correction) then relaxed it for up to 12 steps, towards 0.12 eV/Å. Atoms tagged 0 stayed where the potentials put them, and those tagged 2 moved as one body. The undoped stacks' and crystalline oxides' values were calculated beforehand in our DFT code, with the same PAW files. A threshold shift is the vacuum step of a blank, which is the same stack with a layer of HfO₂, less this stack's. The learned potential is poor for open 4f shells, so it melted Y in place of Tb, and only the DFT relaxation tells the two apart. There Tb is trivalent, with its 4f electrons held in the core, so their levels are left out of the gap. The blank's layer has as many cations as this one. What HSE06 adds to the blank is taken from a blank with eight. No cell was tested for whether bonds still join the silica to the hafnia.", "check_against_measurements": "At this dose the method failed its check. With La, Al and Y, mean shifts from the blank were 0.37 V off, where predicting no shift gives 0.29, though the three came out in the measured order. From the stack with no layer, which wasn't the check's zero, they were 0.20 V off. The measured values were interpolated or scaled from other doses, and the other elements and quantities are unchecked at this one. No measured shift was compared for Tb.", "limits": "There is no silicon channel, gate metal or fixed charge, and the layer was put at the interface by hand. The potentials have no explicit long-range electrostatics. PET-MAD's energies favour large dipoles more than r²SCAN's do, so it probably exaggerates differences between layers. The slab's free faces can set its gap. The melt's height is fixed by an assumed volume for each oxide, which the added thickness mostly repeats.", "note": "This is one small glass. Its step scatters from glass to glass by 0.6 to 1.2 V, depending on the layer, so only the mean of many is a prediction. A state's shares are as our DFT code divides it among the atoms, and another division would give other shares.", "caution": "Some of these results are doubtful; see the notes after them.", "zero_of_the_shifts": "The blank only adds HfO₂ to HfO₂, which should shift nothing, yet its vacuum step lies 0.41 ± 0.05 V from that of the stack with no layer, for an unknown cause. So the zero of these shifts is unsure by about that much, and those from the blank were mostly more negative than the measured ones.", "threshold_shift_of_all_cells_V": {"mean": -0.633, "standard_error": 0.089, "cells": 128, "mean_from_the_stack_with_no_layer": -0.223}, "r2SCAN": {"vacuum_step_hafnia_less_silica_eV": 0.063, "slab_gap_eV": 3.928, "highest_filled_state_shares": {"Si": 0.0, "O": 0.95, "Hf": 0.04, "Tb": 0.0}, "lowest_empty_state_shares": {"Si": 0.11, "O": 0.65, "Hf": 0.02, "Tb": 0.21}, "threshold_shift_V": -1.578, "largest_force_left_eV_per_angstrom": 0.139, "dopants": {"Tb": {"effective_coordination_number": 5.32, "oxygen_bond_angstrom": 2.245, "share_of_its_oxygens_on_Si": 0.44, "share_of_its_oxygens_on_Hf": 0.51}}, "Si_O_Si_bridges": 41, "oxygens_on_one_Si": 14, "O_O_bonds": 0}, "structure_from_the_learned_potentials": {"cell_angstrom": [10.5, 10.5, 31.0], "elements": "Si Si O O O Si O Si Si O O Si O O Si O O O O O O Si O O Si Si Si Si O O O Si O O O O Si O Si O O O O O Si O O O Si O O Si O Si O O Si O O O Si O Si O O O O O Si O Si O Hf O Hf O O O O O O O O O Hf Hf Hf Hf O O O O O O O Hf Hf Hf O O O O O Hf Hf O O O O Hf O Hf O O O Hf O Hf Hf O Hf O O Hf O O O O Hf Hf Hf O Hf O O O O O Hf O Hf O O O Tb Tb O Tb O Tb O Tb O O O O O O O Tb Tb Tb O O O O O Tb O O O Tb Tb Tb", "tags": "110100111011100001001011010000100110001000000011011111000101111100111011111111111121212121222112112221222221222212122122121212212121112121111222111111111111111111111111111111", "positions_angstrom": [[9.202, 6.052, 11.761], [5.667, 7.494, 9.765], [6.332, 1.3, 5.472], [0.477, 7.66, 14.893], [5.314, 8.679, 8.679], [4.929, 1.329, 6.325], [4.638, 0.877, 13.058], [7.613, 3.9, 10.834], [2.534, 0.433, 16.166], [9.841, 3.925, 7.199], [6.149, 3.286, 10.983], [7.634, 10.17, 13.59], [8.722, 9.676, 14.611], [1.359, 10.039, 5.718], [8.41, 9.022, 7.666], [3.289, 8.158, 5.899], [5.456, 6.79, 6.695], [7.717, 5.417, 11.497], [3.045, 9.826, 7.911], [9.927, 9.384, 7.237], [4.423, 6.558, 10.287], [8.284, 3.799, 7.66], [1.448, 3.414, 11.679], [0.108, 5.376, 16.01], [10.483, 0.13, 6.364], [9.929, 6.416, 14.893], [7.74, 1.018, 6.246], [6.879, 6.454, 7.39], [4.402, 2.863, 6.406], [0.426, 1.409, 7.234], [6.844, 1.401, 16.914], [3.821, 6.833, 6.678], [3.861, 0.31, 5.635], [3.576, 8.921, 13.836], [10.056, 1.349, 13.264], [8.003, 7.577, 7.061], [0.567, 2.962, 7.625], [3.082, 6.84, 8.156], [0.866, 4.172, 10.364], [7.867, 2.301, 7.233], [8.279, 9.181, 9.258], [9.19, 0.723, 5.492], [6.716, 6.516, 9.009], [3.444, 5.372, 6.051], [4.472, 10.071, 8.685], [1.948, 3.514, 7.051], [9.843, 8.053, 17.696], [4.208, 0.041, 10.168], [2.856, 9.693, 6.281], [8.496, 6.838, 15.515], [8.487, 3.102, 12.063], [3.379, 5.774, 9.312], [6.497, 8.121, 10.994], [8.832, 2.363, 13.5], [8.104, 3.951, 9.252], [0.556, 2.949, 9.243], [3.469, 4.04, 7.001], [1.382, 0.407, 14.967], [7.447, 10.14, 7.028], [6.167, 9.561, 14.077], [1.116, 1.298, 13.601], [1.857, 0.638, 12.387], [2.264, 3.923, 13.079], [10.152, 5.136, 10.804], [3.98, 4.497, 8.506], [5.157, 0.792, 7.859], [2.024, 5.237, 9.969], [8.005, 9.864, 12.003], [4.594, 10.107, 14.079], [7.414, 4.981, 6.965], [8.018, 8.726, 10.838], [9.127, 7.593, 11.253], [7.584, 6.357, 21.452], [5.937, 0.008, 21.429], [7.685, 1.12, 21.443], [6.594, 5.641, 16.831], [9.393, 0.095, 21.616], [9.429, 5.296, 21.489], [5.834, 7.819, 21.766], [2.067, 9.724, 17.098], [5.866, 2.58, 21.785], [9.494, 7.811, 21.885], [2.388, 9.521, 25.52], [5.793, 5.301, 21.636], [2.386, 2.836, 23.994], [2.418, 3.772, 19.952], [5.885, 8.085, 24.0], [8.344, 1.263, 18.114], [4.136, 6.682, 23.514], [4.168, 5.108, 19.684], [9.388, 9.517, 25.524], [7.636, 9.204, 23.707], [2.385, 1.46, 25.467], [2.496, 0.063, 21.299], [0.572, 0.03, 19.649], [4.138, 0.171, 25.092], [0.786, 6.379, 17.855], [9.229, 3.89, 19.999], [2.386, 6.711, 25.469], [0.636, 9.204, 23.704], [0.639, 6.683, 23.513], [6.112, 8.072, 18.052], [0.636, 3.954, 23.701], [5.886, 2.837, 23.994], [7.637, 0.17, 25.093], [2.384, 4.269, 25.521], [7.635, 6.684, 23.514], [2.4, 2.572, 21.804], [4.135, 1.433, 23.51], [7.637, 5.42, 25.093], [0.639, 1.432, 23.508], [9.387, 2.836, 23.994], [7.706, 7.721, 19.998], [5.888, 4.265, 25.523], [4.49, 10.424, 19.282], [4.136, 5.42, 25.095], [7.638, 1.432, 23.51], [5.929, 8.949, 19.904], [0.637, 5.42, 25.092], [9.387, 6.707, 25.467], [0.654, 1.236, 21.309], [4.137, 3.955, 23.706], [2.392, 7.717, 21.929], [9.387, 8.086, 23.998], [8.996, 3.239, 17.841], [4.14, 9.207, 23.703], [9.386, 1.456, 25.463], [9.626, 5.933, 13.33], [2.388, 8.087, 23.997], [4.169, 1.118, 21.375], [0.637, 0.171, 25.09], [4.148, 7.789, 19.776], [4.068, 6.515, 21.361], [9.32, 2.62, 21.818], [5.886, 9.514, 25.528], [7.424, 5.045, 19.754], [9.387, 4.267, 25.521], [4.03, 2.463, 19.8], [5.794, 3.848, 20.103], [7.742, 10.324, 19.453], [0.647, 6.573, 21.471], [5.888, 1.455, 25.461], [7.637, 3.955, 23.704], [5.884, 6.706, 25.469], [2.426, 9.321, 19.396], [4.61, 6.494, 17.706], [5.663, 3.453, 18.057], [9.556, 9.035, 20.034], [3.73, 3.396, 12.66], [8.001, 6.79, 17.958], [0.556, 2.821, 19.91], [0.404, 3.086, 16.647], [6.379, 4.262, 14.446], [2.565, 1.86, 16.935], [9.782, 5.55, 18.904], [7.49, 1.35, 13.648], [2.193, 5.403, 13.598], [1.578, 2.814, 14.143], [2.184, 5.25, 21.25], [2.68, 7.199, 14.788], [10.272, 9.464, 16.054], [6.476, 6.393, 14.729], [4.608, 6.724, 15.506], [9.043, 3.153, 14.884], [7.661, 2.412, 19.838], [2.524, 7.026, 17.151], [4.105, 0.291, 15.591], [3.362, 1.52, 11.328], [0.964, 7.548, 19.692], [1.666, 4.476, 18.168], [9.934, 0.934, 17.007], [4.742, 1.544, 17.774], [7.213, 3.627, 16.389], [5.777, 2.822, 13.036]]}, "structure_after_r2SCAN": {"cell_angstrom": [10.5, 10.5, 31.0], "elements": "Si Si O O O Si O Si Si O O Si O O Si O O O O O O Si O O Si Si Si Si O O O Si O O O O Si O Si O O O O O Si O O O Si O O Si O Si O O Si O O O Si O Si O O O O O Si O Si O Hf O Hf O O O O O O O O O Hf Hf Hf Hf O O O O O O O Hf Hf Hf O O O O O Hf Hf O O O O Hf O Hf O O O Hf O Hf Hf O Hf O O Hf O O O O Hf Hf Hf O Hf O O O O O Hf O Hf O O O Tb Tb O Tb O Tb O Tb O O O O O O O Tb Tb Tb O O O O O Tb O O O Tb Tb Tb", "tags": "110100111011100001001011010000100110001000000011011111000101111100111011111111111121212121222112112221222221222212122122121212212121112121111222111111111111111111111111111111", "positions_angstrom": [[9.144, 6.055, 11.597], [5.653, 7.487, 9.762], [6.332, 1.3, 5.472], [0.325, 7.531, 14.563], [5.314, 8.679, 8.679], [4.929, 1.329, 6.325], [4.245, 0.837, 12.756], [7.472, 3.939, 10.743], [2.342, 0.207, 15.788], [9.841, 3.925, 7.199], [5.974, 3.429, 10.742], [7.421, 10.182, 13.424], [8.425, 9.604, 14.471], [1.359, 10.039, 5.718], [8.41, 9.022, 7.666], [3.289, 8.158, 5.899], [5.456, 6.79, 6.695], [7.641, 5.437, 11.424], [3.045, 9.826, 7.911], [9.927, 9.384, 7.237], [4.413, 6.552, 10.29], [8.284, 3.799, 7.66], [1.017, 3.509, 11.686], [-0.156, 5.279, 15.81], [10.483, 0.13, 6.364], [9.792, 6.287, 14.618], [7.74, 1.018, 6.246], [6.879, 6.454, 7.39], [4.402, 2.863, 6.406], [0.426, 1.409, 7.234], [6.727, 1.194, 16.521], [3.821, 6.833, 6.678], [3.861, 0.31, 5.635], [3.392, 8.793, 13.34], [9.807, 1.236, 13.085], [8.003, 7.577, 7.061], [0.567, 2.962, 7.625], [3.082, 6.84, 8.156], [0.747, 4.252, 10.298], [7.867, 2.301, 7.233], [8.279, 9.181, 9.258], [9.19, 0.723, 5.492], [6.716, 6.516, 9.009], [3.444, 5.372, 6.051], [4.472, 10.071, 8.685], [1.948, 3.514, 7.051], [9.716, 7.761, 17.333], [4.223, 0.036, 10.159], [2.856, 9.693, 6.281], [8.322, 6.763, 15.076], [8.324, 3.031, 11.842], [3.371, 5.765, 9.321], [6.47, 8.107, 10.994], [8.645, 2.321, 13.281], [8.104, 3.951, 9.252], [0.556, 2.949, 9.243], [3.469, 4.04, 7.001], [1.22, 0.149, 14.57], [7.447, 10.14, 7.028], [5.931, 9.572, 13.695], [0.88, 1.136, 13.311], [1.478, 0.566, 11.971], [2.043, 3.804, 12.962], [10.057, 5.315, 10.468], [3.98, 4.497, 8.506], [5.157, 0.792, 7.859], [2.038, 5.193, 9.997], [7.914, 9.973, 11.859], [4.345, 10.002, 13.673], [7.414, 4.981, 6.965], [7.971, 8.754, 10.815], [9.058, 7.639, 11.287], [7.439, 6.083, 20.994], [5.821, -0.3, 20.983], [7.55, 0.807, 20.975], [6.464, 5.438, 16.352], [9.272, -0.198, 21.155], [9.152, 4.925, 21.266], [5.683, 7.522, 21.303], [1.898, 9.448, 16.651], [5.72, 2.277, 21.309], [9.351, 7.485, 21.387], [2.245, 9.196, 25.03], [5.677, 5.004, 21.144], [2.243, 2.512, 23.505], [2.303, 3.492, 19.493], [5.743, 7.761, 23.511], [8.218, 1.094, 17.722], [3.994, 6.358, 23.025], [4.025, 4.835, 19.242], [9.245, 9.192, 25.035], [7.493, 8.88, 23.218], [2.243, 1.136, 24.977], [2.374, -0.216, 20.83], [0.453, -0.195, 19.151], [3.996, -0.153, 24.602], [0.721, 6.162, 17.55], [9.12, 3.615, 19.697], [2.244, 6.386, 24.98], [0.494, 8.88, 23.215], [0.496, 6.359, 23.024], [6.028, 7.816, 17.596], [0.493, 3.63, 23.212], [5.744, 2.513, 23.505], [7.495, -0.154, 24.603], [2.241, 3.945, 25.032], [7.492, 6.36, 23.024], [2.27, 2.277, 21.304], [3.992, 1.109, 23.021], [7.494, 5.096, 24.604], [0.496, 1.108, 23.019], [9.244, 2.512, 23.505], [7.568, 7.486, 19.558], [5.745, 3.941, 25.034], [4.396, 10.173, 18.845], [3.993, 5.096, 24.606], [7.495, 1.108, 23.02], [5.805, 8.666, 19.471], [0.494, 5.096, 24.603], [9.244, 6.383, 24.978], [0.54, 0.946, 20.822], [3.994, 3.63, 23.217], [2.248, 7.393, 21.439], [9.244, 7.762, 23.509], [8.853, 3.117, 17.488], [3.997, 8.882, 23.214], [9.244, 1.132, 24.974], [9.677, 5.704, 13.076], [2.245, 7.762, 23.508], [4.055, 0.83, 20.902], [0.495, -0.153, 24.601], [4.058, 7.508, 19.301], [3.89, 6.238, 20.896], [9.202, 2.289, 21.335], [5.743, 9.19, 25.039], [7.357, 4.819, 19.24], [9.244, 3.943, 25.032], [3.931, 2.202, 19.34], [5.685, 3.589, 19.651], [7.633, 10.096, 18.979], [0.427, 6.209, 20.935], [5.745, 1.13, 24.972], [7.494, 3.63, 23.215], [5.741, 6.381, 24.98], [2.331, 9.055, 18.941], [4.506, 6.215, 17.303], [5.472, 3.274, 17.587], [9.453, 8.766, 19.578], [3.431, 3.32, 12.286], [7.849, 6.55, 17.54], [0.426, 2.553, 19.426], [0.285, 2.916, 16.331], [6.179, 4.085, 14.05], [2.384, 1.604, 16.589], [10.034, 5.347, 19.018], [7.276, 1.358, 13.497], [2.07, 5.217, 13.62], [1.44, 2.586, 13.945], [2.035, 4.95, 20.781], [2.55, 7.171, 14.526], [10.094, 9.267, 15.762], [6.335, 6.229, 14.276], [4.511, 6.653, 15.12], [8.94, 3.15, 14.606], [7.488, 2.179, 19.415], [2.417, 6.844, 16.834], [3.907, 0.074, 15.224], [2.99, 1.495, 10.984], [0.891, 7.394, 19.278], [1.588, 4.242, 17.691], [9.82, 0.808, 16.622], [4.605, 1.297, 17.337], [7.062, 3.422, 15.985], [5.504, 2.682, 12.678]]}, "notes_on_the_results": {"known_limit": "Where our DFT code holds a lanthanide's 4f shell in the core, it uses pslibrary's PAW files with an added f projector. That projector was set by agreement with VASP, so a repeat in VASP isn't wholly independent. "}, "run_times": ["melt and quench of 2 cells with the learned potential PET-MAD, 64 runs (174 atoms): 2,714 to 5,619 s each on 4 vCPUs (AMD EPYC, Intel Xeon).", "r²SCAN relaxation in our DFT code, 128 runs (174 atoms): 144 to 793 s each on 16 vCPUs (AMD EPYC, Intel Xeon).", "HSE06 single point in our DFT code, 4 runs (174 atoms): 538 to 1,112 s each on 16 vCPUs (AMD EPYC, Intel Xeon)."]}